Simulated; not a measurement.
{"formula": "Y2Ga3Sn3", "space_group": "Pmmm", "property": "optical response and colour of a metal", "method": {"name": "r²SCAN", "program": "dft", "known_error": "In our tests on 21 metals, its reflectance near 633 nm missed the measured one by 4 percentage points in the median, but by 19 to 28 in copper, TiN and AuAl₂, and in an earlier test by 38 in VN."}, "notes": ["The spectrum is that of independent particles, without local fields or spin–orbit coupling. The free electrons' damping isn't calculated, but taken as 0.1 eV. The transitions between bands are smeared by 0.1 eV, and their lifetimes, which would smooth peaks and dips, are left out.", "A reflectance is a flat surface's at normal incidence, and the colour is that of its mirror reflection in daylight. They and ε are means over polarisations. The film is free-standing and has that mean ε, and the sunlight is AM1.5G. The sphere is far smaller than the wavelength, and a value for a range is a mean over photon energy.", "The lowest plasmon is taken as the first energy at which ε₁ rises through zero with an ε₂ under 2, or under 5 if that zero is sharp. The strongest peak of energy loss can lie far higher. Over 8 eV ε₁ often grazes zero, so the plasmon can be many eV wide, and another zero could have counted. Its energy hasn't been tested against measurement.", "The remaining notes are on the crystal's structure and ground state.", "r²SCAN puts grey tin, the reference for Sn, about 0.1 eV per atom too far below white tin, the metal (against the real difference in Mehl et al., arXiv:2010.07168). So a metal's formation energy can be about 0.1 eV too high for each Sn atom, as our fit to measured intermetallics also finds, with a wide scatter. That changes its energy above the hull only where elemental Sn is a competing phase."], "values": {"unscreened_plasma_energy_of_free_electrons_eV": 5.9, "least_unscreened_plasma_energy_over_polarisations_eV": 4.88, "polarisation_of_plasmon_and_onset": "along a", "lowest_plasmon_eV": 13.94, "interband_onset_eV": null, "reflectance_percent": {"450 nm": 70, "550 nm": 71, "633 nm": 72, "650 nm": 72}, "permittivity_at_633_nm": {"ε1": -18, "ε2": 29}, "interband_ε2": {"0.5 eV": 79, "0.75 eV": 61, "1 eV": 55, "1.25 eV": 45, "1.5 eV": 39, "2 eV": 28, "3 eV": 13, "5 eV": 6.6}, "plasmonic_quality_−ε1/ε2_at_633_nm": 0.6, "colour_CIELAB": {"L*": 88, "a*": 0, "b*": 1, "C*": 1}, "sunlight_absorbed_by_an_opaque_piece_percent": 26, "daylight_through_a_10_nm_film_percent": 14, "width_of_hyperbolic_range_eV": 0.0, "absorption_of_a_small_sphere_in_water_um2_per_um3": {"400 to 700 nm": 10, "700 to 1350 nm": 2.9}, "mean_interband_ε2_from_800_to_2500_nm": 53}, "structure": {"cell": {"a": 4.32, "b": 4.436, "c": 9.445}, "sites": [["Y", "2q", 0, 0, 0.2418], ["Ga", "1b", 0.5, 0, 0], ["Ga", "2t", 0.5, 0.5, 0.2277], ["Sn", "1d", 0.5, 0, 0.5], ["Sn", "1e", 0, 0.5, 0], ["Sn", "1g", 0, 0.5, 0.5]], "relaxed_in": "r²SCAN", "starting_structure": "a calculated one from the Alexandria database"}, "ground_state": {"method": "r²SCAN", "program": "dft", "energy_above_hull_meV_per_atom": 89, "magnetic_order": "none"}, "notes_on_the_results": {"notes": ["The free electrons' plasma energy is 5.90 eV (6.4 along a, 6.3 along b and 4.9 along c). The plasmon is given for light polarised along a, where the crystal conducts best. With the transitions between bands, the lowest plasmon lies at 13.94 eV, where that polarisation's ε₁ rises through zero and ε₂, with the free electrons' part, is 0.15.", "For light polarised along a, the ε₂ of the transitions between bands is already over 1 at 0.3 eV, the lowest energy that is looked at, so no onset is given. A clear window, in which it stays under 1 just above the plasmon, is looked for only where the plasmon lies under 5 eV.", "At 633 nm, depending on the polarisation, it reflects 70% along a, 72% along b and 73% along c, a contrast of 3 points.", "The absorption of a small sphere of it in water has no strong, clear peak between 0.5 and 5 eV, but rises to 75 μm² per μm³ by 5 eV. The sphere's plasmon needs ε₁ near −3.5 and a small ε₂."]}, "run_times": {"this_property": ["r²SCAN single point with independent-particle optics (8 atoms, 336 k-points, 168-point k-mesh for the optics, 115 bands, k·p interpolation between the k-points): 77 s on 4 vCPUs (AMD EPYC)."]}}